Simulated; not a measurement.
{"formula": "AgB2S4O16", "space_group": "P-1", "property": "dielectric response", "method": {"name": "r²SCAN finite displacements for the vibrations and the Born charges, by forces and Berry phases, and HSE06 perturbation theory for the electronic permittivity, at 0 K, in its magnetic order", "program": "dft", "known_error": "In our tests of this method on magnetic insulators in which HSE06 gave a value, most of them with a U, the electronic permittivity was typically 5% from the measured one (12 crystals, whose mean errors reached 10%), and the static one typically 7% (15, many measured at room temperature, whose mean errors reached 21%), but no tested crystal had a moment on a 4d or 5d metal."}, "notes": ["Perturbation theory here doesn't take r²SCAN with spin, so the electronic permittivity is HSE06's, on the same structure.", "The indices and the reflectance, at normal incidence, hold well below the gap and above the vibrations, and the polarisability is by Clausius and Mossotti's relation. A single permittivity is a mean over directions, and the single index and the reflectance follow from the mean electronic permittivity. The principal indices are listed lowest first, and the birefringence is their spread.", "Tensors have x along a and y in the plane of a and b, and a Born tensor is that of the atom at its site's listed position, with a row for each direction of the field. An element's sites are numbered in the structure's order.", "The listed frequencies are harmonic, at Γ and transverse, with each degenerate set given once. Stability away from Γ wasn't calculated.", "The remaining notes are on the crystal's structure and ground state.", "r²SCAN can choose the wrong magnetic order, or give one to a crystal that really has none."], "caution": "Some of these results are doubtful; see the notes after them.", "structure": {"cell": {"a": 5.533, "b": 7.157, "c": 8.347, "alpha": 74.27, "beta": 69.74, "gamma": 85.89}, "sites": [["Ag", "1a", 0, 0, 0], ["B", "2i", 0.1031, 0.2705, 0.4766], ["S", "2i", 0.0865, 0.4361, 0.7351], ["S", "2i", 0.2686, 0.9943, 0.2981], ["O", "2i", 0.0804, 0.0784, 0.2137], ["O", "2i", 0.0769, 0.7063, 0.1082], ["O", "2i", 0.1152, 0.4334, 0.3237], ["O", "2i", 0.1668, 0.7965, 0.429], ["O", "2i", 0.2174, 0.3328, 0.5888], ["O", "2i", 0.2772, 0.5375, 0.7574], ["O", "2i", 0.2793, 0.1198, 0.4172], ["O", "2i", 0.478, 0.0326, 0.8117]], "relaxed_in": "r²SCAN", "starting_structure": "a guess, made by putting other elements into another crystal's structure, and relaxing or resizing it with learned potentials"}, "values": {"static_permittivity": 5.12, "electronic_permittivity": 2.58, "ionic_permittivity": 2.54, "refractive_index": 1.61, "principal_refractive_indices": [1.498, 1.611, 1.705], "birefringence": 0.207, "reflectance_below_the_gap": 0.054, "electronic_polarisability_Å3_per_formula_unit": 24.6, "static_permittivity_tensor": [[3.9, 0, 0.82], [0, 5.32, -0.96], [0.82, -0.96, 6.15]], "electronic_permittivity_tensor": [[2.37, 0.02, 0.22], [0.02, 2.65, -0.17], [0.22, -0.17, 2.72]], "born_charges_e": [{"site": "Ag", "mean": 2.35, "tensor": [[2.15, 0, 0.48], [-0.05, 2.04, -0.39], [0.68, -0.54, 2.85]]}, {"site": "B", "mean": 2.92, "tensor": [[2.04, 0.03, 0.64], [0.01, 3.39, -0.67], [-0.13, 0.43, 3.32]]}, {"site": "S1", "mean": 3.95, "tensor": [[2.79, 0.05, 0.77], [0.12, 4.2, -1.64], [-0.13, -0.58, 4.85]]}, {"site": "S2", "mean": 3.89, "tensor": [[4.05, -0.63, -0.16], [0.63, 3.54, 0.4], [0.97, -0.63, 4.07]]}, {"site": "O1", "mean": -1.43, "tensor": [[-1.95, 0.36, -0.69], [-0.2, -0.71, -0.2], [-1.28, 0.31, -1.64]]}, {"site": "O2", "mean": -1.52, "tensor": [[-0.56, 0.01, -0.16], [-0.59, -1.74, 1.47], [0.55, 1.1, -2.26]]}, {"site": "O3", "mean": -1.82, "tensor": [[-1.36, 0.66, -0.74], [1.1, -2.2, 1.4], [-0.74, 0.97, -1.9]]}, {"site": "O4", "mean": -1.57, "tensor": [[-1.22, -0.25, 0.38], [-0.59, -1.64, 0.83], [0.68, 0.79, -1.87]]}, {"site": "O5", "mean": -1.61, "tensor": [[-1.02, -0.34, -0.54], [-0.21, -1.58, -0.4], [-0.38, -1.02, -2.22]]}, {"site": "O6", "mean": -1.03, "tensor": [[-1.1, -0.3, -0.13], [-0.36, -1.08, 0.17], [-0.08, 0.04, -0.92]]}, {"site": "O7", "mean": -1.74, "tensor": [[-1.1, 0.06, -0.18], [-0.01, -2.44, -1.0], [-0.19, -1.03, -1.69]]}, {"site": "O8", "mean": -1.19, "tensor": [[-1.63, 0.34, 0.56], [0.12, -0.76, -0.16], [0.4, -0.12, -1.16]]}], "infrared_active_frequencies_cm-1": [87, 91, 117, 129, 137, 172, 212, 244, 296, 307, 337, 396, 398, 421, 498, 525, 538, 579, 590, 601, 618, 723, 851, 882, 903, 953, 964, 1020, 1117, 1139, 1153, 1341, 1373], "permittivity_that_each_adds": [0.08, 0.08, 0.2, 0.2, 0.13, 0.19, 0.03, 0.04, 0.01, 0.02, 0.01, 0.0, 0.0, 0.03, 0.04, 0.18, 0.08, 0.11, 0.02, 0.03, 0.03, 0.02, 0.07, 0.14, 0.17, 0.01, 0.35, 0.13, 0.01, 0.07, 0.0, 0.05, 0.02], "other_optical_frequencies_cm-1": [52, 70, 95, 111, 138, 152, 198, 238, 264, 293, 321, 365, 414, 448, 456, 513, 533, 549, 601, 612, 627, 696, 848, 887, 910, 960, 983, 993, 1072, 1119, 1190, 1356, 1375], "highest_polar_longitudinal_frequency_cm-1": 1413}, "ground_state": {"method": "r²SCAN", "program": "dft", "energy_above_hull_meV_per_atom": 0, "magnetic_order": "ferromagnetic", "kind_of_order_is_decided_in_this_method": false}, "notes_on_the_results": {"notes": ["Of the 2.54 that the ions add to the mean permittivity, 0.35 comes from the vibration at 964 cm⁻¹ (kinetic energy 68% O and 24% S), 0.20 from that at 117 cm⁻¹ (53% O and 39% Ag) and 0.20 from that at 129 cm⁻¹ (72% O and 23% Ag). The polar vibrations' mean frequency, weighted by what each adds and taken over inverse squares, is 211 cm⁻¹. That leaves out those under 91 cm⁻¹, which together add only 0.08.", "The lowest optical vibration's kinetic energy is 82% O and 18% S, and the highest one's 58% O and 42% S.", "Where the gap without exact exchange is narrow or closed, as it is here, HSE06's electronic permittivity can be far off.", "The structure's symmetry forbids piezoelectricity.", "For comparison, the crystal was relaxed again and calculated wholly in PBEsol, with a U of 5 eV on Ag. Its volume there is 2.9% larger. Its gap on the k-mesh is then 0.86 eV. That gives a mean electronic permittivity of 3.03 and a static one of 5.65, with the lowest vibration at 48 cm⁻¹. That relaxation, and any run in PBEsol with phonons or Berry phases, count in this record's times, but not in its values.", "The remaining notes are on the crystal's structure and ground state.", "The magnetic order is undecided, since the lowest states are too close to rank with confidence.", "The gap depends on the order: in r²SCAN and on the same k-points, another state, with opposed spins and no net moment, has a gap that is 0.06 eV wider.", "Without a U, the gap in r²SCAN of a compound with moments on an open d shell can be several times too narrow."]}, "run_times": {"this_property": ["r²SCAN finite-difference Γ-point phonons with their ground state (23 atoms, 84 k-points, spin-polarised): 15 min on 16 vCPUs (AMD EPYC).", "r²SCAN single point with Berry-phase polarisation, 70 runs (23 atoms, 210 k-points, spin-polarised): 28 to 65 s each on 16 vCPUs, summing to 58 min.", "HSE06 single point (23 atoms, 36 k-points, spin-polarised): 58 s on 16 vCPUs (AMD EPYC).", "HSE06 DFPT permittivity and Born charges with their ground state (23 atoms, 36 k-points, further k-points of its own for the field's response, spin-polarised): 6.7 min on 32 vCPUs (AMD EPYC).", "PBEsol+U single point, 4 runs (23 atoms, spin-polarised): from 14 s (24 k-points, light settings) to 19 s (36 k-points) on 4 vCPUs (AMD EPYC), summing to 64 s.", "PBEsol+U single point (23 atoms, 192 k-points, spin-polarised): 23 s on 16 vCPUs (AMD EPYC).", "PBEsol+U search for the lowest filling of the orbitals, 2 runs (23 atoms, 12 k-points, spin-polarised, light settings): 8 to 15 s each on 4 vCPUs (AMD EPYC).", "PBEsol+U relaxation, 3 runs (23 atoms, spin-polarised): from 29 s (140 k-points, 2 steps) to 41 s (60 k-points, 9 steps) on 16 vCPUs (AMD EPYC), summing to 1.8 min.", "PBEsol+U single point with band energies, 2 runs (23 atoms, 140 k-points, spin-polarised): 26 s (bands at 38 k-points) and 37 s (bands at 248 k-points) on 16 vCPUs (AMD EPYC).", "PBEsol+U DFPT Γ-point phonons, permittivity and Born charges with their ground state (23 atoms, 84 k-points, further k-points of its own for the field's response, spin-polarised): 5.1 min on 16 vCPUs (AMD EPYC).", "Together these used 25 vCPU-hours."]}}